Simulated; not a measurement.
{"formula": "AmSe2I2", "space_group": "P-1", "property": "electric field gradients and quadrupole couplings", "method": {"name": "r²SCAN+rVV10", "program": "dft", "known_error": "In our tests on 74 crystals, none a known magnet or with a U, 83 quadrupole couplings lay typically 10% from the measured ones, but small ones can be far off, and in four salts with nearly degenerate d orbitals Fe's Mössbauer splittings were mostly 1.6 to 3 times too large."}, "notes": ["The gradients are for atoms at rest. Vzz is the tensor's principal value of largest size. A coupling is the size of eQVzz/h, for the isotope's tabulated quadrupole moment Q (Stone, IAEA, INDC(NDS)-0833, 2021). A site's number counts its element's sites in the structure's order.", "Spin–orbit coupling is left out, which can move the gradients at and beside Am and I. In our tests it moved some heavy elements' by next to nothing, and Bi's in Bi₂Se₃ by over half.", "The gradients are those of the magnetic state, whose order, uneven filling of the orbitals or slight distortion can give a site a gradient or an asymmetry that the structure's symmetry forbids. Where it makes a site's atoms differ, the largest is given. An NQR line leaves out the hyperfine field of that order, which would split it.", "The remaining notes are on the crystal's structure and ground state.", "Nearly all the compounds of Am from which the hull is built are copies of like elements' compounds, so a missing competing phase is likelier than usual.", "A partly filled 5f shell has several states in r²SCAN, and a calculation can end in one that is up to 0.1 eV per atom above the lowest, with another gap and another ranking of the magnetic orders. In our tests against measurement, r²SCAN bound trivalent americium too weakly, by about 0.8 eV for each Am atom, and tetravalent by 0.4. So it can make americium divalent where it really isn't.", "The ground state's moments on americium are the spins alone, without the orbital moments that spin–orbit coupling brings. In trivalent americium, the usual kind, the orbital moment cancels the spin, so americium may really have no moment.", "r²SCAN+rVV10 can give a metal moments that are too large, or that the real one lacks, and can choose the wrong order."], "caution": "Some of these results are doubtful; see the notes after them.", "values": {"sites": {"Am": {"Vzz_1e21_V_per_m2": null}, "Se1": {"Vzz_1e21_V_per_m2": 39.3, "asymmetry": 0.08}, "Se2": {"Vzz_1e21_V_per_m2": 37.4, "asymmetry": 0.01}, "I1": {"Vzz_1e21_V_per_m2": 12.9, "asymmetry": 0.97, "isotope": "127I", "quadrupole_coupling_size_MHz": 215, "highest_NQR_line_MHz": 57.0}, "I2": {"Vzz_1e21_V_per_m2": 10.7, "asymmetry": 0.79, "Vzz_axis": "at 31° to its shortest bond (to Am)", "isotope": "127I", "quadrupole_coupling_size_MHz": 178, "highest_NQR_line_MHz": 48.6}}}, "structure": {"cell": {"a": 7.629, "b": 7.665, "c": 7.968, "alpha": 86.82, "beta": 63.88, "gamma": 59.16}, "sites": [["Am", "2i", 0.1515, 0.1479, -0.0027], ["Se", "2i", 0.15, 0.956, 0.6791], ["Se", "2i", 0.2039, 0.7556, 0.1192], ["I", "2i", 0.2971, 0.4247, 0.7371], ["I", "2i", 0.3295, 0.2067, 0.2663]], "relaxed_in": "r²SCAN+rVV10", "starting_structure": "a guess, made by putting other elements into another crystal's structure, with its cell estimated from like compounds, by learned potentials and a fit to DFT's volumes"}, "ground_state": {"method": "r²SCAN+rVV10", "program": "dft", "energy_above_hull_meV_per_atom": 66, "magnetic_order": "antiferromagnetic"}, "notes_on_the_results": {"notes": ["In 10²¹ V/m², Vzz comes out as +5.36 (asymmetry 0.38) at Am. That isn't given as a value, since the f shell may be partly filled, and this calculation can't be relied on for which of its orbitals are filled.", "By Löwdin's projections, I1's p orbital along the axis of Vzz holds 1.65 electrons, and the two across it 1.76 each on average; I2's p orbital along the axis of Vzz holds 1.66 electrons, and the two across it 1.75 each on average. These counts move charge from anions to cations, so they compare only between sites with like neighbours, and to about 0.03 electron. In our tests an imbalance of under 0.2 electron followed the gradient poorly.", "At Se1 and Se2, a coarser mesh of k-points may change the gradient by up to a quarter, or by 0.04 × 10²¹ V/m² where it is small.", "Where the asymmetry is near 1, Vzz's sign and axis say little.", "The remaining notes are on the crystal's structure and ground state.", "r²SCAN puts the filled 5f levels of americium too high and the empty ones too low, which can close a gap. Such salts are usually insulators, so the real crystal may well have a gap."]}, "run_times": {"this_property": ["r²SCAN+rVV10 single point with electric field gradients (20 atoms, 360 k-points, spin-polarised): 4.7 min on 32 vCPUs (Intel Xeon).", "r²SCAN+rVV10 single point with electric field gradients (20 atoms, 168 k-points, spin-polarised): 2.6 min on 16 vCPUs (AMD EPYC).", "r²SCAN+rVV10 single point (20 atoms, 147 k-points, spin-polarised): 6.2 min on 16 vCPUs (Intel Xeon).", "Together these used 4.8 vCPU-hours."]}}